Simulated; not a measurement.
{"formula": "Ho3Mn3Ga2Si", "space_group": "P-62m", "property": "orbital make-up of the electronic states", "method": {"name": "r²SCAN, with Löwdin's projections of the states", "program": "our DFT code", "known_error": "In our tests on 61 crystals, our DFT code and VASP agreed within 0.05 eV on a centre and 1 point on a share nine times in ten, but another choice of orbitals often changes a share by 10 to 60% of itself, and typically moves a centre by 0.1 eV, or by 0.3 for an early metal's d and 0.7 for a metal's p."}, "notes": ["Our DFT code projects the states on free atoms' orbitals, made orthogonal by Löwdin's method, and our own script averages over energy, so counts and shares are approximate.", "A shell's centre is the mean energy of the middle 80% of its filled states, over all its element's atoms, and its marks are the means around their 10% and 90% points. Its count includes its share of the bonds, so a formally empty shell has one too.", "Energies are from the Fermi level, and states are counted down to −12 eV, or −17 for Ho 5d, Ga 4s, Ga 4p and Si 3p. A shell may have gaps between its marks, so its centre is a mean and needn't be a level. Weight in a distant band can pull a mark far out, and the centre too.", "Densities of states are of both spins, and are converged to about 5%, except beside narrow peaks and in dips. Those at the Fermi level are averaged over about 0.1 eV, so beside a steep edge they take in its tail.", "The rest of the states lies in shells that aren't named, such as most elements' outer s, or in no orbital, as between the atoms. Most metals' empty p shells aren't projected on, so their neighbours' counts and shares take in part of that weight.", "The d shell of Ho is wide enough to take in part of the neighbours' states, so its weight in the filled states and at the Fermi level can be too high.", "The remaining notes are on the crystal's structure and ground state.", "A real form can lie above another if it is made at high pressure or temperature. DFT can also misrank two forms, as r²SCAN puts rutile above anatase, and hcp Co above bcc.", "Ho is calculated as trivalent, with its 4f electrons held in the core, so their moment and levels are left out. Its PAW file is pslibrary's, regenerated with an added f projector that was set by agreement with VASP.", "r²SCAN can give a metal moments that are too large, or that the real one lacks, and can choose the wrong order.", "r²SCAN's large moments on Mn made several metals' volumes over 5% too large in our tests."], "caution": "The crystal's structure or ground state is in some doubt; see the notes after the results.", "values": {"filled_shells": {"Ho 5d": {"electrons_per_atom": 2.2, "centre_eV": -2.08, "lower_mark_eV": -6.0, "upper_mark_eV": -0.4}, "Mn 3d": {"electrons_per_atom": 5.5, "centre_eV": -3.2, "lower_mark_eV": -4.3, "upper_mark_eV": -1.3}, "Ga 4s": {"electrons_per_atom": 1.2, "centre_eV": -6.41, "lower_mark_eV": -7.4, "upper_mark_eV": -3.5}, "Ga 4p": {"electrons_per_atom": 2.7, "centre_eV": -1.75, "lower_mark_eV": -4.1, "upper_mark_eV": -0.5}, "Si 3p": {"electrons_per_atom": 3.5, "centre_eV": -3.04, "lower_mark_eV": -5.0, "upper_mark_eV": -1.0}}, "states_at_the_fermi_level_per_eV_per_atom": 0.46, "mean_states_per_eV_per_atom_in_ranges_from_the_fermi_level": {"−1.5 to 0 eV": 0.7, "−0.3 to 0 eV": 0.5, "0 to 0.3 eV": 0.38, "0 to 1.5 eV": 0.75}, "shares_at_the_fermi_level_percent": {"Ho 5d": 38, "Mn 3d": 36, "Ga 4p": 11, "Si 3p": 3, "the rest": 10}, "states_at_the_fermi_level_per_eV_per_atom_of_its_element": {"Ho 5d": 0.53, "Mn 3d": 0.5, "Ga 4s": 0.008, "Ga 4p": 0.24, "Si 3p": 0.14}}, "structure": {"cell": {"a": 7.047, "c": 4.115}, "sites": [["Ho", "3f", 0.4166, 0, 0], ["Mn", "3g", 0.7693, 0, 0.5], ["Ga", "2d", "1/3", "2/3", 0.5], ["Si", "1a", 0, 0, 0]], "relaxed_in": "r²SCAN", "starting_structure": "a calculated one from the Materials Project"}, "ground_state": {"method": "r²SCAN", "program": "our DFT code", "energy_above_hull_meV_per_atom": 26, "magnetic_order_without_4f_moments": "antiferromagnetic"}, "notes_on_the_results": {"notes": ["Within 1.5 eV of the Fermi level the density of states, per eV and atom and averaged over about 0.1 eV, is highest (0.99) at +0.85 eV. Within 1.5 eV of the Fermi level it is lowest (0.35) at +0.15 eV.", "The remaining notes are on the crystal's structure and ground state.", "The crystal lies 26 meV per atom above another structure of this formula, one from the Materials Project in space group P-6.", "A non-collinear magnetic order, of which none was calculated, is likely to be lower.", "In its magnetic order, a distortion strains the crystal by up to 0.6% and shifts atoms by up to 0.03 Å, which is averaged out in the structure that is given."]}, "run_times": {"this_property": ["Our DFT code, r²SCAN single point with density of states (18 atoms, 135 k-points, 960-point k-mesh for the density of states, spin-polarised): 4.6 min on 16 vCPUs (AMD EPYC)."]}}